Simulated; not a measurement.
{"formula": "CsKSn2Sb2", "space_group": "P3m1", "property": "Mössbauer parameters", "of": {"nucleus": "121Sb"}, "method": {"name": "r²SCAN+rVV10", "program": "dft", "known_error": "In our tests its isomer shifts missed 16 measured ones by 0.5 mm/s on average, and its quadrupole couplings missed 83 measured ones of various elements, three of them Sb's, by 10% in the median."}, "notes": ["The parameters are for atoms at rest. Velocities are for the γ ray of 37.13 keV. The coupling is eQVzz, for the ground level's tabulated quadrupole moment Q of −543 mb (Stone, IAEA, INDC(NDS)-0833, 2021). A site's number counts its element's sites in the structure's order.", "The isomer shift is against InSb, from the density at the nucleus by a straight line that is fitted to the measured shifts of 16 sites. In our tests that line put InSb itself at +0.47 mm/s, and not at zero. How well it ranks similar crystals hasn't been tested.", "Spin–orbit coupling is left out, which can move the gradients at and beside Sn and Sb. In our tests it moved some heavy elements' by next to nothing, and Bi's in Bi₂Se₃ by over half.", "The remaining notes are on the crystal's structure and ground state.", "Without spin–orbit coupling, a narrow gap in r²SCAN+rVV10 of a compound of Sb, Te, Hg or Tl can be too wide as well as too narrow.", "With spin–orbit coupling a gap in r²SCAN+rVV10 is usually too narrow, so it needn't be nearer the real one than the gap without."], "structure": {"cell": {"a": 4.423, "c": 13.56}, "sites": [["Cs", "1a", 0, 0, 0], ["K", "1b", "1/3", "2/3", 0.5006], ["Sn", "1c", "2/3", "1/3", 0.2178], ["Sn", "1c", "2/3", "1/3", 0.6915], ["Sb", "1a", 0, 0, 0.3214], ["Sb", "1b", "1/3", "2/3", 0.795]], "relaxed_in": "r²SCAN+rVV10", "starting_structure": "a calculated one from the Open Quantum Materials Database"}, "values": {"sites": {"Sb1": {"isomer_shift_mm_per_s": -0.22, "quadrupole_coupling_mm_per_s": 5.98, "Vzz_1e21_V_per_m2": -13.6, "asymmetry": 0, "Vzz_axis": "along c"}, "Sb2": {"isomer_shift_mm_per_s": -0.31, "quadrupole_coupling_mm_per_s": 6.45, "Vzz_1e21_V_per_m2": -14.7, "asymmetry": 0, "Vzz_axis": "along c"}}, "mean_isomer_shift_mm_per_s": -0.26}, "ground_state": {"method": "r²SCAN+rVV10", "program": "dft", "energy_above_hull_meV_per_atom": 0, "magnetic_order": "none"}, "notes_on_the_results": {"notes": ["By Löwdin's projections, Sb1's valence shell holds 1.66 s and 3.67 p electrons, of which the p orbital along the axis of Vzz holds 1.37 electrons, and the two across it 1.15 each on average; Sb2's valence shell holds 1.60 s and 3.47 p electrons, of which the p orbital along the axis of Vzz holds 1.28 electrons, and the two across it 1.10 each on average. These counts move charge from anions to cations, so they compare only between sites with like neighbours, and to about 0.03 electron. In our tests such counts followed large changes of a gradient, but not always those of about 10%. In a few test crystals an s electron was worth about −19 mm/s of shift, and a p electron +1."]}, "run_times": {"this_property": ["r²SCAN+rVV10 single point with electric field gradients (6 atoms, 225 k-points): 12 s on 4 vCPUs (AMD EPYC).", "r²SCAN+rVV10 single point (6 atoms, 225 k-points): 31 s on 4 vCPUs (Intel Xeon).", "Together these used 2.9 vCPU-minutes."]}}